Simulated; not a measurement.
{"formula": "Ba3Ca2Ag4", "space_group": "C2/m", "property": "orbital make-up of the electronic states", "method": {"name": "r²SCAN, with Löwdin's projections of the states", "program": "our DFT code", "known_error": "In our tests on 61 crystals, our DFT code and VASP agreed within 0.05 eV on a centre and 1 point on a share nine times in ten, but another choice of orbitals often changes a share by 10 to 60% of itself, and typically moves a centre by 0.1 eV, or by 0.3 for an early metal's d and 0.7 for a metal's p."}, "notes": ["Our DFT code projects the states on free atoms' orbitals, made orthogonal by Löwdin's method, and our own script averages over energy, so counts and shares are approximate.", "A shell's centre is the mean energy of the middle 80% of its filled states, over all its element's atoms, and its marks are the means around their 10% and 90% points. Its count includes its share of the bonds, so a formally empty shell has one too.", "Energies are from the Fermi level, and states are counted down to −12 eV, or −17 for Ba 5p. A shell may have gaps between its marks, so its centre is a mean and needn't be a level. Weight in a distant band can pull a mark far out, and the centre too.", "Densities of states are of both spins, and are converged to about 5%, except beside narrow peaks and in dips. Those at the Fermi level are averaged over about 0.1 eV, so beside a steep edge they take in its tail.", "The rest of the states lies in shells that aren't named, such as most elements' outer s, or in no orbital, as between the atoms. Most metals' empty p shells aren't projected on, so their neighbours' counts and shares take in part of that weight.", "The empty d shells of Ba and Ca are projected on for the shares, and not for the counts.", "The d shells of Ba and Ca are wide enough to take in part of the neighbours' states, so their weight at the Fermi level can be too high.", "These states are calculated without spin–orbit coupling, which would split Ba 5p."], "caution": "The crystal's structure or ground state is in some doubt; see the notes after the results.", "structure": {"cell": {"a": 12.355, "b": 4.703, "c": 11.122, "beta": 97.34}, "sites": [["Ba", "2a", 0, 0, 0], ["Ba", "4i", 0.373, 0, 0.6166], ["Ca", "4i", 0.3229, 0, 0.2162], ["Ag", "4i", 0.0791, 0, 0.61], ["Ag", "4i", 0.283, 0, 0.9372]], "relaxed_in": "r²SCAN", "starting_structure": "a calculated one from the Alexandria database"}, "values": {"filled_shells": {"Ba 5p": {"electrons_per_atom": 6.0, "centre_eV": -14.42, "lower_mark_eV": -14.5, "upper_mark_eV": -14.3}, "Ag 4d": {"electrons_per_atom": 9.9, "centre_eV": -4.99, "lower_mark_eV": -5.5, "upper_mark_eV": -4.5}}, "states_at_the_fermi_level_per_eV_per_atom": 0.71, "mean_states_per_eV_per_atom_in_ranges_from_the_fermi_level": {"−1.5 to 0 eV": 0.46, "−0.3 to 0 eV": 0.65, "0 to 0.3 eV": 0.73, "0 to 1.5 eV": 1.11}, "shares_at_the_fermi_level_percent": {"Ba 5d": 47, "Ca 3d": 17, "Ag 4d": 2, "the rest": 35}, "states_at_the_fermi_level_per_eV_per_atom_of_its_element": {"Ba 5d": 1.0, "Ca 3d": 0.53, "Ag 4d": 0.026}}, "ground_state": {"method": "r²SCAN", "program": "our DFT code", "energy_above_hull_meV_per_atom": 59, "magnetic_order": "ferromagnetic", "kind_of_order_is_decided_in_this_method": false}, "notes_on_the_results": {"notes": ["Within 1.5 eV of the Fermi level the density of states, per eV and atom and averaged over about 0.1 eV, is highest (1.66) at +0.95 eV. It stays above half of that from +0.28 to +1.38 eV. Within 1.5 eV of the Fermi level it is lowest (0.27) at −1.45 eV.", "The remaining notes are on the crystal's structure and ground state.", "The magnetic order is undecided, since no order with opposed spins was tried. DFT often gives a metal weak moments that the real one lacks, so this one's may not be real."]}, "run_times": {"this_property": ["Our DFT code, r²SCAN single point with density of states, 8 runs (9 atoms, 1,350-point k-mesh for the density of states, spin-polarised): from 2.4 min (256 k-points) to 6.0 min (720 k-points) on 16 vCPUs (AMD EPYC), summing to 32 min.", "Of these, the runs added for the analysis of the shells (methods run: r²SCAN) used 4.5 vCPU-hours.", "Of these, the runs added for the analysis of the Fermi level (methods run: r²SCAN) used 4.1 vCPU-hours.", "A calculation may also rest on runs that weren't added for it."]}}